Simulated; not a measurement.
{"formula": "Ta4AlC2", "space_group": "Cmcm", "property": "core-level shift in X-ray photoemission", "of": {"line": "C 1s", "reference": "graphite, in space group 194"}, "method": {"name": "r²SCAN without spin–orbit coupling, with a core electron lifted to the Fermi level on one atom in a supercell of 70 atoms, and the valence electrons relaxed (ΔSCF). Our own script subtracts the reference crystal's result", "program": "VASP 6.6.1", "known_error": "In our tests on 43 lines of metals it missed the measured shifts by 0.3 eV on average, and Pd's and Pt's in intermetallics were about 0.6 too high."}, "notes": ["A positive shift is a higher binding energy than the reference's. The initial-state part is from the level's depth in the ground state, and the screening part is positive where the hole is screened less well than in the reference. Satellites, vibrations and surfaces are left out.", "The level's depth is from the crystal's own cell, and the screening part from two runs of the supercell with the same settings, with the hole and without. There the hole's atom is a species of its own, and the others may have softer PAW files.", "The reference was calculated at its measured structure."], "values": {"binding_energy_from_the_fermi_level_eV": 282.93, "binding_energy_shift_eV": -1.47, "initial_state_part_eV": -0.32, "screening_part_eV": -1.15, "counted_from": "the Fermi level", "reference_counted_from": "the Fermi level"}, "structure": {"cell": {"a": 3.259, "b": 10.555, "c": 11.223}, "sites": [["Ta", "4a", 0, 0, 0], ["Ta", "4c", 0, 0.4132, 0.25], ["Ta", "8f", 0, 0.2643, 0.608], ["Al", "4c", 0, 0.1055, 0.25], ["C", "8f", 0, 0.3636, 0.0608]], "relaxed_in": "r²SCAN", "starting_structure": "a calculated one from the Alexandria database"}, "ground_state": {"method": "r²SCAN", "program": "our DFT code", "energy_above_hull_meV_per_atom": 113, "magnetic_order": "none"}, "run_times": {"this_property": ["VASP, r²SCAN ground state with its core levels, 2 runs: 23 s (4 atoms, 7,290 k-points) and 2.8 min (14 atoms, 450 k-points) on 16 vCPUs (AMD EPYC).", "VASP, r²SCAN ΔSCF core-level binding energy from a ground state and a core-hole run, 2 runs: 6.3 min (96 atoms, 48 k-points) and 17 min (70 atoms, 36 k-points) on 16 vCPUs (AMD EPYC).", "Together these used 7.1 vCPU-hours.", "Its runs, timed or not, include those on its reference."]}}